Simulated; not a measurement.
{"formula": "IrGaAl", "space_group": "Pnma", "property": "relaxed structure and formation energy", "method": {"name": "r²SCAN", "program": "our DFT code", "known_error": "On alloys and other crystals with few anions or none in our tests, it missed measured formation enthalpies by 0.05 eV per atom and volumes by 1.5% on average. Its competing phases and elements may have used any of our builds. Put on one zero, their energies agreed within 0.13 meV per atom in nine of ten, but about one magnetic run in fifty ended in another state."}, "notes": ["A learned potential took the relaxation's first steps, and DFT finished it. No distortion of lower symmetry was looked for, except any that an order of spins or orbitals brings, so the crystal may be unstable against one.", "The values with spin–orbit coupling rest on a further run, with no atom moved. All the others leave it out. In our tests on six compounds, our DFT code and VASP differed by 0.01 eV per atom on average in the coupling's effect on the formation energy.", "The hull is built from a list of measured and predicted phases of these elements, in the same method. Most of those were relaxed by a learned potential and then loosely by DFT, which in a few left the potential's cell as it was.", "In our tests the cohesive energies of 22 transition metals missed by 0.4 eV per atom on average, and a compound carries its elements' errors in proportion.", "The states at the Fermi level are averaged over about 0.1 eV.", "The formation energy is relative to fcc Ir, α-Ga and fcc Al.", "Our list of phases has no other structure of this formula, so none was compared."], "structure": {"cell": {"a": 5.679, "b": 3.805, "c": 8.229}, "sites": [["Ir", "4c", 0.2469, 0.25, 0.1702], ["Ga", "4c", 0.3486, 0.25, 0.4683], ["Al", "4c", 0.4439, 0.25, 0.8552]], "relaxed_in": "r²SCAN", "before_relaxation": {"source": "a calculated one from the Alexandria database", "space_group": "Pnma", "cell": {"a": 5.716, "b": 3.843, "c": 8.31}, "sites": [["Ir", "4c", 0.2479, 0.25, 0.1709], ["Ga", "4c", 0.3478, 0.25, 0.4691], ["Al", "4c", 0.4429, 0.25, 0.8529]]}}, "values": {"formation_energy_eV_per_atom": -0.669, "energy_above_hull_meV_per_atom": 38, "cohesive_energy_eV_per_atom": 5.19, "band_gap_eV": 0.0, "states_at_fermi_level_per_eV_per_atom": 0.16, "unenhanced_sommerfeld_coefficient_mJ_per_K2_per_mol_of_atoms": 0.38, "density_g_per_cm3": 10.79, "volume_Å3_per_atom": 14.82, "magnetic_order": "none", "formation_energy_with_spin_orbit_eV_per_atom": -0.651, "band_gap_with_spin_orbit_eV": 0.0, "states_at_fermi_level_with_spin_orbit_per_eV_per_atom": 0.17, "dimensions_of_bonding": 3, "is_polar": false, "nearest_neighbours_Å": {"Ir–Ga": 2.52, "Ir–Al": 2.6}, "neighbours": {"Ir": "4 Ga (1 at 2.52, 1 at 2.53 and 2 at 2.58 Å) and 5 Al (2 at 2.60, 2 at 2.67 and 1 at 2.82 Å)", "Ga": "4 Ir (1 at 2.52, 1 at 2.53 and 2 at 2.58 Å), 2 Ga at 2.62 Å and 4 Al (2 at 2.69, 1 at 2.72 and 1 at 3.23 Å)", "Al": "5 Ir (2 at 2.60, 2 at 2.67 and 1 at 2.82 Å), 4 Ga (2 at 2.69, 1 at 2.72 and 1 at 3.23 Å) and 2 Al at 3.12 Å"}, "shortest_distances_of_other_pairs_Å": {"Ir–Ir": 3.13}, "lowest_mixture_of_other_formulas": [{"formula": "IrAl", "space_group": "Pm-3m", "share_of_atoms": 0.417, "formation_energy_eV_per_atom": -1.037, "structure_is_from": "the Materials Project"}, {"formula": "Ir3Ga16", "space_group": "Ccce", "share_of_atoms": 0.396, "formation_energy_eV_per_atom": -0.278, "structure_is_by_analogy": true}, {"formula": "IrAl2", "space_group": "Cmcm", "share_of_atoms": 0.188, "formation_energy_eV_per_atom": -0.881, "structure_is_by_analogy": true}], "energy_above_that_mixture_meV_per_atom": 38}, "notes_on_the_results": {"notes": ["No lower state came from starting with parallel spins."]}, "run_times": {"relaxation_and_ground_state": ["The learned potential PET-MAD, first guess at the structure, which DFT may not use (12 atoms): 17 s on 4 vCPUs (AMD EPYC).", "Our DFT code, r²SCAN single point, 4 runs (12 atoms): from 9 s (200 k-points, light settings) to 17 s (200 k-points, spin-polarised, light settings) on 4 vCPUs (AMD EPYC), summing to 54 s.", "Our DFT code, r²SCAN single point (12 atoms, 540 k-points): 10 s on 16 vCPUs (AMD EPYC).", "Our DFT code, r²SCAN relaxation, 2 runs (12 atoms): 10 s (210 k-points, 7 steps) and 20 s (540 k-points, 4 steps) on 16 vCPUs (AMD EPYC).", "Our DFT code, r²SCAN single point with band energies (12 atoms, 240 k-points, bands at 240 k-points): 12 s on 16 vCPUs (AMD EPYC).", "Our DFT code, r²SCAN single point with density of states (12 atoms, 108 k-points, 864-point k-mesh for the density of states): 10 s on 16 vCPUs (AMD EPYC).", "Our DFT code, r²SCAN+SOC single point with density of states (12 atoms, 108 k-points, 864-point k-mesh for the density of states): 28 s on 16 vCPUs (AMD EPYC).", "Together these used 29 vCPU-minutes."]}}